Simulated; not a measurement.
{"formula": "SrB2Se4", "space_group": "P2_1/c", "property": "electric field gradients and quadrupole couplings", "method": {"name": "r²SCAN", "program": "dft", "known_error": "In our tests on 74 crystals, 83 quadrupole couplings of various elements lay typically 10% from the measured ones, and within 25% four times in five, though small ones can be far off."}, "notes": ["The gradients are for atoms at rest. Vzz is the tensor's principal value of largest size. A coupling is the size of eQVzz/h, for the isotope's tabulated quadrupole moment Q (Stone, IAEA, INDC(NDS)-0833, 2021). A site's number counts its element's sites in the structure's order.", "The remaining notes are on the crystal's structure and ground state.", "The gap in r²SCAN is typically 20 to 30% too narrow, by our tests."], "caution": "Some of these results are doubtful; see the notes after them.", "structure": {"cell": {"a": 6.808, "b": 15.038, "c": 6.51, "beta": 109.96}, "sites": [["Sr", "4e", 0.1873, 0.1034, 0.2906], ["B", "4e", 0.2711, 0.7269, 0.8295], ["B", "4e", 0.4672, 0.5834, 0.5771], ["Se", "4e", 0.0793, 0.7396, 0.0142], ["Se", "4e", 0.2601, 0.006, 0.8588], ["Se", "4e", 0.3751, 0.5973, 0.8446], ["Se", "4e", 0.4646, 0.197, 0.0496]], "relaxed_in": "r²SCAN", "starting_structure": "a guess, made by putting other elements into another crystal's structure, and relaxing or resizing it with learned potentials"}, "values": {"sites": {"Sr": {"Vzz_1e21_V_per_m2": -2.75, "asymmetry": 0.18, "isotope": "87Sr", "quadrupole_coupling_size_MHz": 20.3, "highest_NQR_line_MHz": 3.37}, "B1": {"Vzz_1e21_V_per_m2": 0.175, "asymmetry": 0.97, "Vzz_axis": "at 85° to its shortest bond (to Se)", "isotope": "11B", "quadrupole_coupling_size_MHz": 0.172, "highest_NQR_line_MHz": 0.099}, "B2": {"Vzz_1e21_V_per_m2": 0.51, "asymmetry": 0.93, "Vzz_axis": "at 87° to its shortest bond (to Se)", "isotope": "11B", "quadrupole_coupling_size_MHz": 0.5, "highest_NQR_line_MHz": 0.284}, "Se1": {"Vzz_1e21_V_per_m2": -27.5, "asymmetry": 0.75}, "Se2": {"Vzz_1e21_V_per_m2": -27.8, "asymmetry": 0.38}, "Se3": {"Vzz_1e21_V_per_m2": -27.0, "asymmetry": 0.72}, "Se4": {"Vzz_1e21_V_per_m2": -30.0, "asymmetry": 0.69}}}, "ground_state": {"method": "r²SCAN", "program": "dft", "energy_above_hull_meV_per_atom": 20, "magnetic_order": "none"}, "notes_on_the_results": {"notes": ["By Löwdin's projections, B1's p orbital along the axis of Vzz holds 0.77 electrons, and the two across it 0.79 each on average; B2's p orbital along the axis of Vzz holds 0.73 electrons, and the two across it 0.79 each on average. These counts move charge from anions to cations, so they compare only between sites with like neighbours, and to about 0.03 electron. In our tests an imbalance of under 0.2 electron followed the gradient poorly.", "Where the asymmetry is near 1, Vzz's sign and axis say little.", "The remaining notes are on the crystal's structure and ground state.", "Another structure of this formula, one from our own calculations in space group Cccm, lies 11 meV per atom below the crystal."]}, "run_times": {"this_property": ["r²SCAN single point with electric field gradients (28 atoms, 64 k-points): 17 s on 16 vCPUs (AMD EPYC).", "r²SCAN single point (28 atoms, 64 k-points): 29 s on 16 vCPUs (AMD EPYC).", "Together these used 12 vCPU-minutes."]}}